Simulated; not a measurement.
{"series": "surface segregation, as the cover changes (dopant: In; crystal: Ge; face: (110))", "what_changes": "the cover", "about": "These values are gathered from the members' own records, and the series may have further members that aren't given here. A pair of members is compared in the methods that have both. The methods disagree on it if two put it in opposite orders, each by more than any stated margin, and it's otherwise too close to tell if one is within that margin. Signs are counted likewise. A percentage is null where the mean size is within the margin. Agreement between methods doesn't show that they're right.", "quantities": [{"quantity": "the segregation energy from a deep layer to the lowest site in the outermost layer of the atoms that it replaces, with any cover left in place, in eV", "methods_and_checks": ["Plane-wave PAW DFT on slabs in the DFT code, with no zero-point terms. The structures were relaxed with r²SCAN+rVV10, and any other method is a single point on those. This sort of step missed our check against measurements. Against 6 measured segregation enthalpies on Si(001) and Ge(001), r²SCAN+rVV10 was off by 0.29 eV on average (53% of their mean size), and too low in 4. On the same structures the error was 0.30 eV (53%) in HSE06-D3(BJ), 0.26 eV (47%) in rev-vdW-DF2, 0.28 eV (51%) in RPBE. Of 9 differences over 0.3 eV between those cases, r²SCAN+rVV10 had the right sign in 8, and was off by 0.39 eV (72%) on average. The references are all one laboratory's, from growth that may not have reached equilibrium, and no compound was checked. RPBE has no dispersion term, so can put a state that dispersion binds, as it does a large adsorbed molecule, far too high. The methods' agreement is therefore also counted without it. "], "members": [{"member": "Cl", "note": "The program warned of one of its states in HSE06-D3(BJ).", "r²SCAN+rVV10": -0.38, "HSE06-D3(BJ)": -0.3, "rev-vdW-DF2": -0.45, "RPBE": -0.52}, {"member": "H", "r²SCAN+rVV10": 0.12, "HSE06-D3(BJ)": 0.18, "rev-vdW-DF2": 0.03, "RPBE": 0.01}], "agreement": {"margin": 0.03, "all methods but RPBE": {"on_each_member's_sign": {"agree": 1, "disagree": 0, "too_close_to_tell": 1}, "on_each_pair's_order": {"agree": 1, "disagree": 0}}, "all methods": {"on_each_member's_sign": {"agree": 1, "disagree": 0, "too_close_to_tell": 1}, "on_each_pair's_order": {"agree": 1, "disagree": 0}}, "HSE06-D3(BJ) against r²SCAN+rVV10": {"on_each_member's_sign": {"agree": 2, "disagree": 0}, "on_each_pair's_order": {"agree": 1, "disagree": 0}, "mean_difference": 0.07, "mean_absolute_difference_as_percent_of_the_mean_size": 28.0, "mean_absolute_difference_in_changes_between_members_as_percent_of_their_mean_size": 4.0}, "rev-vdW-DF2 against r²SCAN+rVV10": {"on_each_member's_sign": {"agree": 1, "disagree": 0, "too_close_to_tell": 1}, "on_each_pair's_order": {"agree": 1, "disagree": 0}, "mean_difference": -0.08, "mean_absolute_difference_as_percent_of_the_mean_size": 32.0, "mean_absolute_difference_in_changes_between_members_as_percent_of_their_mean_size": 4.0}, "RPBE against r²SCAN+rVV10": {"on_each_member's_sign": {"agree": 1, "disagree": 0, "too_close_to_tell": 1}, "on_each_pair's_order": {"agree": 1, "disagree": 0}, "mean_difference": -0.125, "mean_absolute_difference_as_percent_of_the_mean_size": 50.0, "mean_absolute_difference_in_changes_between_members_as_percent_of_their_mean_size": 6.0}}}, {"quantity": "the segregation energy from a deep layer to the lowest site in the second outermost layer of the atoms that it replaces, with any cover left in place, in eV", "methods_and_checks": ["Plane-wave PAW DFT on slabs in the DFT code, with no zero-point terms. The structures were relaxed with r²SCAN+rVV10, and any other method is a single point on those. This sort of step missed our check against measurements. Against 6 measured segregation enthalpies on Si(001) and Ge(001), r²SCAN+rVV10 was off by 0.29 eV on average (53% of their mean size), and too low in 4. On the same structures the error was 0.30 eV (53%) in HSE06-D3(BJ), 0.26 eV (47%) in rev-vdW-DF2, 0.28 eV (51%) in RPBE. Of 9 differences over 0.3 eV between those cases, r²SCAN+rVV10 had the right sign in 8, and was off by 0.39 eV (72%) on average. The references are all one laboratory's, from growth that may not have reached equilibrium, and no compound was checked. RPBE has no dispersion term, so can put a state that dispersion binds, as it does a large adsorbed molecule, far too high. The methods' agreement is therefore also counted without it. "], "members": [{"member": "Cl", "r²SCAN+rVV10": -0.07, "HSE06-D3(BJ)": -0.02, "rev-vdW-DF2": -0.13, "RPBE": -0.12}, {"member": "H", "r²SCAN+rVV10": -0.04, "HSE06-D3(BJ)": -0.01, "rev-vdW-DF2": -0.05, "RPBE": -0.05}], "agreement": {"margin": 0.03, "all methods but RPBE": {"on_each_member's_sign": {"agree": 0, "disagree": 0, "too_close_to_tell": 2}, "on_each_pair's_order": {"agree": 0, "disagree": 0, "too_close_to_tell": 1}}, "all methods": {"on_each_member's_sign": {"agree": 0, "disagree": 0, "too_close_to_tell": 2}, "on_each_pair's_order": {"agree": 0, "disagree": 0, "too_close_to_tell": 1}}, "HSE06-D3(BJ) against r²SCAN+rVV10": {"on_each_member's_sign": {"agree": 0, "disagree": 0, "too_close_to_tell": 2}, "on_each_pair's_order": {"agree": 0, "disagree": 0, "too_close_to_tell": 1}, "mean_difference": 0.04, "mean_absolute_difference_as_percent_of_the_mean_size": 72.7, "mean_absolute_difference_in_changes_between_members_as_percent_of_their_mean_size": 66.7}, "rev-vdW-DF2 against r²SCAN+rVV10": {"on_each_member's_sign": {"agree": 2, "disagree": 0}, "on_each_pair's_order": {"agree": 0, "disagree": 0, "too_close_to_tell": 1}, "mean_difference": -0.035, "mean_absolute_difference_as_percent_of_the_mean_size": 63.6, "mean_absolute_difference_in_changes_between_members_as_percent_of_their_mean_size": 166.7}, "RPBE against r²SCAN+rVV10": {"on_each_member's_sign": {"agree": 2, "disagree": 0}, "on_each_pair's_order": {"agree": 0, "disagree": 0, "too_close_to_tell": 1}, "mean_difference": -0.03, "mean_absolute_difference_as_percent_of_the_mean_size": 54.5, "mean_absolute_difference_in_changes_between_members_as_percent_of_their_mean_size": 133.3}}}, {"quantity": "the segregation energy from a deep layer to a bare top site, whose covering atom goes to the gas as half a molecule, in eV", "methods_and_checks": ["Plane-wave PAW DFT on slabs in the DFT code, with no zero-point terms. The structures were relaxed with r²SCAN+rVV10, and any other method is a single point on those. This sort of step missed our check against measurements. Against 6 measured segregation enthalpies on Si(001) and Ge(001), r²SCAN+rVV10 was off by 0.29 eV on average (53% of their mean size), and too low in 4. On the same structures the error was 0.30 eV (53%) in HSE06-D3(BJ), 0.26 eV (47%) in rev-vdW-DF2, 0.28 eV (51%) in RPBE. Of 9 differences over 0.3 eV between those cases, r²SCAN+rVV10 had the right sign in 8, and was off by 0.39 eV (72%) on average. The references are all one laboratory's, from growth that may not have reached equilibrium, and no compound was checked. RPBE has no dispersion term, so can put a state that dispersion binds, as it does a large adsorbed molecule, far too high. The methods' agreement is therefore also counted without it. "], "members": [{"member": "Cl", "r²SCAN+rVV10": 0.93, "HSE06-D3(BJ)": 0.76, "rev-vdW-DF2": 0.73, "RPBE": 0.28}, {"member": "H", "r²SCAN+rVV10": -0.2, "HSE06-D3(BJ)": -0.37, "rev-vdW-DF2": -0.16, "RPBE": -0.25}], "agreement": {"margin": 0.03, "all methods but RPBE": {"on_each_member's_sign": {"agree": 2, "disagree": 0}, "on_each_pair's_order": {"agree": 1, "disagree": 0}}, "all methods": {"on_each_member's_sign": {"agree": 2, "disagree": 0}, "on_each_pair's_order": {"agree": 1, "disagree": 0}}, "HSE06-D3(BJ) against r²SCAN+rVV10": {"on_each_member's_sign": {"agree": 2, "disagree": 0}, "on_each_pair's_order": {"agree": 1, "disagree": 0}, "mean_difference": -0.17, "mean_absolute_difference_as_percent_of_the_mean_size": 30.1, "mean_absolute_difference_in_changes_between_members_as_percent_of_their_mean_size": 0.0}, "rev-vdW-DF2 against r²SCAN+rVV10": {"on_each_member's_sign": {"agree": 2, "disagree": 0}, "on_each_pair's_order": {"agree": 1, "disagree": 0}, "mean_difference": -0.08, "mean_absolute_difference_as_percent_of_the_mean_size": 21.2, "mean_absolute_difference_in_changes_between_members_as_percent_of_their_mean_size": 21.2}, "RPBE against r²SCAN+rVV10": {"on_each_member's_sign": {"agree": 2, "disagree": 0}, "on_each_pair's_order": {"agree": 1, "disagree": 0}, "mean_difference": -0.35, "mean_absolute_difference_as_percent_of_the_mean_size": 61.9, "mean_absolute_difference_in_changes_between_members_as_percent_of_their_mean_size": 53.1}}}]}